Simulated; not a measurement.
{"material": "amorphous Si₄O₅N₂", "defect": "Sn in place of Si", "method": "These results are calculated by density functional theory, in the hybrid HSE06 unless a key names another functional. The film is modelled by 6 periodic cells, with no surface, which were chosen from 32 for a low energy, a wide gap and few dangling bonds. First learned NEP potentials quenched them from the melt at about 4 K/ps and a chosen density, with springs against gas molecules, and the learned PET-MAD-S 1.6 annealed those. r²SCAN then aged each by keeping whichever of over 100 local disturbances lowered it, and r²SCAN+rVV10 relaxed it to zero stress. Plain r²SCAN then relaxed its atoms once more. Each site is a random Si atom of a cell. The film only relaxes about the defect, and isn't melted or annealed with it, so an impurity that was there during growth may be bonded otherwise. Our plane-wave PAW DFT code relaxed each charge at fixed volume and spin, first in r²SCAN (500 eV) from distorted starts and from the neighbouring charges' structures, and then in HSE06 (450 eV) from the best of those, at the k-point (¼, ¼, ¼), with Γ too for the band edges. Spin–orbit coupling and zero-point motion are left out. Charged cells have Kumagai and Oba's correction, and vertical levels that of Gake et al., both in our own code, with the film's dielectric constants from perturbation theory in r²SCAN, at Γ in one to three of its cells.", "known_error": "In our tests, mostly on vacancies, H and main-group guests in oxides and nitrides, a site's thermodynamic level in HSE06 moved by 0.05 eV in VASP at the same structures (root mean square), by 0.2 in a cell four times as large, and by 0.2 with 60% more starts, which moved a mean of six sites by 0.1. Most hardly moved, and a few by 1 eV or more. Those starts moved HSE06's vertical levels by 0.4 eV, and formation energies in both HSE06 and r²SCAN by 0.2, apart from two sites in Si₃N₄. Where we compared them, HSE06's gaps of such cells lay from about 1.5 eV under measured ones (SiO₂ and AlN) to about 1 over (Nb₂O₅), so whether a level near an edge is in a real film's gap isn't settled.", "check_against_measurements": "We found no measured level of an identified defect in an amorphous nitride. In HSE06, eleven vertical levels in amorphous oxides were 0.9 eV from measured absorption, photoemission and detrapping energies (root mean square), which misses our bar of 0.6, though an absorption also has the attraction that these leave out. The error in a change was 1.2 eV, against 2.1 for predicting none. HSE06's thermodynamic levels in two silicate glasses failed against redox potentials in melts: under 80% of pairs were in order, and changes were worse than predicting none. A melt compensates each charge and these cells don't, and the errors follow the defect's charge, by about 1 eV for each unit.", "warnings": ["Some of these results are doubtful; see the notes after them."], "definitions": "A level is the Fermi level at which two relaxed charges are equal in energy, whatever barrier lies between them. A vertical level keeps the atoms of its first charge, and has no attraction between electron and hole. Each method's edges are its own highest filled and lowest empty levels of the same cell with nothing added. They can be tail states, and they and the film's own traps can lie on the miscoordinated atoms that a fast quench leaves. U is the level at which a charge gains an electron less that at which it loses one. It is given only at sites where every carrier is on or beside the defect, and the spin on the Sn changes in both steps with no bond between anions made or broken, so its mean needn't be the difference of the mean levels. A carrier counts as spread if under about half of it lies in a sphere of 15 atoms' volume. So small a cell can't hold a shallow, hydrogen-like state. A state with no unpaired electron is spin-restricted. Each method has its own state of each charge, which is the lowest that it found, except that one with a spread carrier has to be 0.7 eV lower to count, and one with a carrier trapped elsewhere 0.5 eV. Charges that weren't tried can be lower, as the film itself can trap further carriers. A bond is any contact within 0.45 Å of the covalent radii's sum that no third atom bridges at over 80°. Formation energies have the Fermi level at the method's own valence edge, and exchange atoms with grey Sn and Si. They leave out what the glass itself gained, where undoing the defect shows a gain. If the Sn held all the change, its formal valence would be the charge plus 4. An atom's spin or share is that in its Voronoi cell.", "charges_tried": ["+1", "0", "−1", "−2"], "site": "6 of 6", "place_angstrom": [2.38, 4.53, 5.5], "bonds_of_the_Si_that_was_there_in_r2scan": "O at 1.59, O at 1.62, O at 1.63, O at 1.63 Å", "the_host_cells_atoms_by_number_of_bonds_in_r2scan": {"N": {"2": 1, "3": 19}, "O": {"2": 50}, "Si": {"3": 1, "4": 39}}, "structure_before_relaxing_made_from_the_r2scan_host": {"lattice_angstrom": [[11.639, 0.125, -0.219], [0.125, 11.409, -0.137], [-0.219, -0.137, 11.221]], "positions_angstrom": {"N1": [8.12, 10.41, 4.03], "N2": [9.36, 0.56, 6.52], "N3": [5.11, 6.68, 9.82], "N4": [4.92, 9.62, 1.82], "N5": [10.39, 4.58, 4.05], "N6": [7.69, 3.04, 0.42], "N7": [8.94, 5.2, 1.93], "N8": [-0.1, 7.8, 9.24], "N9": [3.77, 2.01, 8.81], "N10": [6.03, 2.82, 7.15], "N11": [2.62, 10.43, 1.35], "N12": [6.72, 1.04, 2.52], "N13": [0.15, 7.5, 0.45], "N14": [10.82, 1.34, 8.37], "N15": [5.14, 2.8, 1.83], "N16": [5.77, 8.65, 4.25], "N17": [9.09, 8.79, 10.3], "N18": [6.52, 9.17, 8.76], "N19": [7.24, 10.09, 6.27], "N20": [10.32, 3.21, 6.05], "O21": [1.63, 0.79, 9.92], "O22": [9.0, 10.52, 8.47], "O23": [10.14, 2.74, 1.54], "O24": [1.78, 6.83, 2.58], "O25": [3.99, 0.15, 11.02], "O26": [11.39, 1.98, 3.76], "O27": [6.8, 8.66, 0.02], "O28": [10.94, 6.97, 2.81], "O29": [6.47, 1.94, 9.36], "O30": [1.51, 8.33, 7.02], "O31": [6.81, 4.61, 9.1], "O32": [7.72, 3.83, 5.15], "O33": [6.71, 7.11, 2.31], "O34": [9.65, 4.24, 10.77], "O35": [1.25, 3.5, 5.06], "O36": [3.26, 4.7, 9.05], "O37": [4.26, 7.05, 2.67], "O38": [3.21, 3.71, 6.64], "O39": [8.88, 7.87, 1.41], "O40": [0.13, 2.66, 10.81], "O41": [3.54, 6.96, 7.78], "O42": [3.2, 2.75, 0.05], "O43": [8.24, 10.43, 1.23], "O44": [1.72, 5.82, 6.23], "O45": [9.09, 5.71, 6.29], "O46": [4.17, 9.08, 10.32], "O47": [1.31, 2.94, 8.44], "O48": [11.62, 4.85, 1.42], "O49": [5.34, 0.11, 7.84], "O50": [7.44, 6.06, 0.03], "O51": [4.67, 9.39, 6.62], "O52": [8.29, 7.85, 5.11], "O53": [3.16, 5.06, 4.18], "O54": [0.12, 10.09, -0.1], "O55": [5.31, 2.63, 4.48], "O56": [4.01, 0.62, 3.23], "O57": [0.45, 9.22, 2.4], "O58": [0.14, 0.42, 1.9], "O59": [3.25, 4.86, 1.61], "O60": [8.62, 7.87, 7.78], "O61": [3.39, 7.6, 5.29], "O62": [9.38, 0.69, 2.84], "O63": [10.71, 7.83, 6.32], "O64": [7.2, 1.27, 5.3], "O65": [5.22, 4.52, -0.13], "O66": [11.38, 10.12, 7.49], "O67": [0.38, 5.12, 10.25], "O68": [3.37, 9.87, 4.19], "O69": [2.34, 6.84, 10.17], "O70": [8.63, 2.96, 8.0], "Si71": [11.46, 4.39, -0.17], "Si72": [0.51, 1.89, 9.44], "Si73": [4.17, 3.78, 0.84], "Si74": [3.1, 5.95, 2.8], "Si75": [10.68, 1.49, 2.4], "Si76": [6.56, 2.73, 5.54], "Si77": [10.83, 8.68, 10.42], "Si78": [4.06, 10.2, 0.36], "Si79": [3.13, 1.33, 10.28], "Si80": [7.97, 6.51, 1.48], "Si81": [9.78, 2.12, 7.2], "Si82": [5.96, 10.03, 7.37], "Si83": [7.32, 9.12, 4.83], "Si84": [7.12, 3.17, 8.47], "Si85": [9.25, 4.4, 5.37], "Si86": [10.52, 5.41, 2.57], "Si87": [3.54, 6.28, 9.24], "Si88": [11.34, 3.29, 4.67], "Si89": [5.46, 8.11, 2.62], "Si90": [0.43, 7.6, 2.13], "Si91": [8.14, 11.36, 5.52], "Si92": [6.05, 5.34, 10.33], "Si93": [9.06, 3.79, 0.85], "Si94": [4.32, 8.9, 5.12], "Si95": [8.29, 9.09, 8.79], "Si96": [2.52, 7.18, 6.57], "Si97": [2.87, 3.36, 8.21], "Si98": [8.32, 9.03, 0.45], "Si99": [0.73, 6.69, 10.3], "Si100": [0.03, 8.41, 7.64], "Si101": [8.13, 11.3, 2.59], "Si102": [9.18, 7.32, 6.36], "Si103": [0.88, 10.41, 1.33], "Si104": [5.59, 8.34, 9.97], "Si105": [10.26, 11.23, 7.73], "Si106": [6.69, 2.3, 1.39], "Si107": [5.2, 1.7, 3.16], "Si108": [5.31, 1.65, 8.22], "Si109": [3.7, 10.49, 2.74], "Sn110": [2.38, 4.53, 5.5]}}, "gap_in_hse06_ev": 5.7, "gap_in_r2scan_ev": 4.69, "levels": [{"charges": "+1/0", "above_valence_edge_in_hse06_ev": 0.14, "below_conduction_edge_in_hse06_ev": 5.56, "above_valence_edge_in_r2scan_ev": -0.33, "notes_on_hse06": ["Here a carrier lies mainly on the film's atoms beyond the defect's first neighbours at charge +1, in a trap that the film has anyway or that the defect made."]}, {"charges": "0/−1", "above_valence_edge_in_hse06_ev": 4.14, "below_conduction_edge_in_hse06_ev": 1.56, "above_valence_edge_in_r2scan_ev": 3.25}, {"charges": "−1/−2", "above_valence_edge_in_hse06_ev": 2.66, "below_conduction_edge_in_hse06_ev": 3.04, "above_valence_edge_in_r2scan_ev": 1.96}, {"charges": "0/−2", "above_valence_edge_in_hse06_ev": 3.4, "below_conduction_edge_in_hse06_ev": 2.3, "above_valence_edge_in_r2scan_ev": 2.6}], "vertical_levels": [{"from_charge": "0", "to_charge": "−1", "above_valence_edge_in_hse06_ev": 5.74, "below_conduction_edge_in_hse06_ev": -0.04, "notes_on_hse06": ["Here it lies within the conduction band."]}, {"from_charge": "−1", "to_charge": "0", "above_valence_edge_in_hse06_ev": 1.9, "below_conduction_edge_in_hse06_ev": 3.8}, {"from_charge": "−1", "to_charge": "−2", "above_valence_edge_in_hse06_ev": 5.8, "below_conduction_edge_in_hse06_ev": -0.1, "notes_on_hse06": ["Here it lies within the conduction band."]}], "u_by_charge_in_hse06_ev": {"−1": -1.48}, "states_in_hse06": [{"charge": "+1", "unpaired_electrons": 1, "carriers": "some trapped elsewhere in the film", "lowest_of_the_charges_tried_at_fermi_levels": "below 0.14 eV", "formation_energy_in_r2scan_ev": 5.34, "correction_included_in_hse06_ev": 0.5, "bonds_of_the_added_Sn": "O at 1.91, O at 1.91, O at 1.91, O at 1.93 Å", "atoms_with_most_spin": [{"atom": "N7", "spin": 0.57, "from_the_added_atom_angstrom": 6.0, "bonds": "Si at 1.75, Si at 1.77, Si at 1.83 Å"}, {"atom": "N5", "spin": 0.29, "from_the_added_atom_angstrom": 4.0, "bonds": "Si at 1.73, Si at 1.77, Si at 1.79 Å"}], "unpaired_electrons_tried_in_either_method": [1], "starts": {"HSE06": 3, "r²SCAN": 9}, "largest_force_ev_per_angstrom": 0.026, "relaxed_positions_of_atoms_that_moved_over_0.15_angstrom": {"N5": [10.25, 4.52, 3.97], "N6": [7.78, 2.87, 0.42], "O24": [1.86, 6.83, 2.46], "O26": [10.82, 1.7, 3.87], "O27": [6.84, 8.33, -0.07], "O33": [6.85, 7.21, 2.47], "O35": [1.06, 3.23, 4.59], "O36": [3.19, 4.63, 8.93], "O37": [4.37, 7.12, 2.4], "O38": [3.19, 3.3, 6.65], "O39": [8.96, 7.59, 1.22], "O42": [3.15, 2.6, 0.14], "O43": [7.88, 10.04, 1.4], "O44": [1.6, 5.91, 6.15], "O50": [7.17, 5.75, 0.29], "O53": [3.44, 5.09, 3.85], "O58": [0.3, 0.43, 2.03], "O59": [3.33, 4.93, 1.32], "O62": [9.34, 0.38, 2.2], "O65": [5.18, 4.24, -0.38], "Si74": [3.23, 6.0, 2.53], "Si75": [10.62, 1.31, 2.32], "Si88": [11.13, 3.1, 4.56], "Si93": [9.13, 3.63, 0.84], "Si98": [8.29, 8.84, 0.43], "Si101": [8.06, 11.17, 2.52], "Sn110": [2.41, 4.38, 5.29]}}, {"charge": "0", "unpaired_electrons": 0, "lowest_of_the_charges_tried_at_fermi_levels": "above 0.14 eV and below 3.40 eV", "formation_energy_in_r2scan_ev": 5.01, "bonds_of_the_added_Sn": "O at 1.91, O at 1.91, O at 1.91, O at 1.93 Å", "unpaired_electrons_tried_in_either_method": [0], "starts": {"HSE06": 1, "r²SCAN": 17}, "largest_force_ev_per_angstrom": 0.028, "relaxed_positions_of_atoms_that_moved_over_0.15_angstrom": {"O26": [10.86, 1.73, 3.87], "O27": [6.79, 8.43, -0.07], "O33": [6.81, 7.19, 2.4], "O35": [1.17, 3.06, 4.72], "O37": [4.31, 7.15, 2.42], "O38": [3.26, 3.41, 6.71], "O39": [8.93, 7.72, 1.28], "O41": [3.5, 6.83, 7.68], "O43": [7.85, 10.15, 1.33], "O44": [1.56, 5.92, 6.13], "O50": [7.26, 5.89, 0.17], "O53": [3.41, 5.1, 3.85], "O58": [0.27, 0.45, 2.0], "O59": [3.3, 4.96, 1.32], "O62": [9.35, 0.41, 2.25], "O65": [5.21, 4.31, -0.33], "Si74": [3.19, 6.02, 2.54], "Si75": [10.61, 1.38, 2.32], "Si88": [11.21, 3.11, 4.61], "Sn110": [2.41, 4.39, 5.3]}}, {"charge": "−1", "unpaired_electrons": 1, "carriers": "on or beside the defect", "formation_energy_in_r2scan_ev": 8.26, "correction_included_in_hse06_ev": 0.2, "bonds_of_the_added_Sn": "O at 1.97, O at 2.01, O at 2.02, O at 2.02 Å", "atoms_with_most_spin": [{"atom": "Sn110", "spin": 0.53}, {"atom": "O53", "spin": 0.16, "from_the_added_atom_angstrom": 2.0, "bonds": "Si at 1.57, Sn at 2.02 Å"}, {"atom": "O38", "spin": 0.12, "from_the_added_atom_angstrom": 2.0, "bonds": "Si at 1.57, Sn at 2.01 Å"}], "unpaired_electrons_tried_in_either_method": [1], "starts": {"HSE06": 1, "r²SCAN": 13}, "largest_force_ev_per_angstrom": 0.026, "relaxed_positions_of_atoms_that_moved_over_0.15_angstrom": {"N8": [-0.16, 7.89, 9.12], "N9": [3.85, 1.98, 9.02], "N13": [-0.03, 7.54, 0.29], "O22": [9.1, 10.39, 8.33], "O24": [1.95, 7.27, 1.88], "O26": [11.11, 1.82, 3.84], "O27": [6.77, 8.52, -0.04], "O28": [11.16, 6.95, 2.76], "O35": [1.34, 3.11, 4.99], "O38": [3.37, 3.18, 6.78], "O42": [3.16, 2.67, 0.19], "O43": [7.96, 10.3, 1.26], "O44": [1.87, 5.68, 6.4], "O50": [7.32, 5.95, 0.18], "O53": [2.25, 5.42, 3.63], "O57": [0.3, 9.3, 2.27], "O59": [3.35, 5.03, 1.31], "O62": [9.35, 0.56, 2.48], "O65": [5.26, 4.31, -0.26], "O66": [11.49, 10.19, 7.32], "O67": [0.24, 5.16, 10.14], "Si74": [2.97, 6.15, 2.43], "Si77": [10.75, 8.77, 10.31], "Si90": [0.4, 7.7, 1.93], "Si99": [0.61, 6.73, 10.19], "Sn110": [2.84, 4.35, 5.23]}}, {"charge": "−2", "unpaired_electrons": 0, "carriers": "on or beside the defect", "lowest_of_the_charges_tried_at_fermi_levels": "above 3.40 eV", "formation_energy_in_r2scan_ev": 10.22, "correction_included_in_hse06_ev": 0.83, "bonds_of_the_added_Sn": "O at 1.98, O at 1.98, O at 2.03, O at 2.07, Si at 2.52 Å", "unpaired_electrons_tried_in_either_method": [0, 2], "starts": {"HSE06": 1, "r²SCAN": 22}, "largest_force_ev_per_angstrom": 0.023, "relaxed_positions_of_atoms_that_moved_over_0.15_angstrom": {"N6": [7.44, 3.21, 0.71], "N12": [6.94, 0.92, 2.45], "N15": [4.99, 2.85, 1.98], "O23": [10.01, 2.68, 1.64], "O24": [1.9, 7.04, 2.34], "O26": [11.5, 2.1, 3.75], "O33": [6.9, 7.35, 2.43], "O34": [9.5, 4.14, 10.87], "O35": [2.79, 2.75, 3.71], "O36": [3.32, 4.66, 8.85], "O37": [4.42, 7.08, 2.39], "O38": [3.13, 3.25, 6.6], "O39": [9.01, 7.73, 1.23], "O43": [8.48, 10.29, 1.29], "O50": [7.24, 6.03, 0.2], "O53": [3.19, 5.37, 3.99], "O55": [5.27, 2.82, 4.59], "O56": [4.14, 0.63, 3.32], "O59": [3.22, 4.97, 1.4], "O62": [9.63, 0.49, 2.99], "O65": [5.14, 4.4, -0.25], "O67": [0.15, 5.13, 10.22], "O69": [2.28, 6.68, 10.09], "Si74": [3.17, 6.08, 2.58], "Si93": [8.92, 3.76, 1.0], "Si106": [6.57, 2.27, 1.68], "Si107": [4.26, 2.25, 3.43], "Sn110": [2.16, 4.09, 5.1]}}], "notes_on_the_results": {"warnings": ["HSE06 often shares a hole between two O in silica, as at five of our six sites of Al there, where spin resonance finds it on one."]}}